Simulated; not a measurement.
{"formula": "NaIO4", "space_group": "I4_1/a", "property": "relaxed structure and ground state", "method": {"name": "r²SCAN+rVV10", "program": "dft", "spin_orbit_shift_from": {"band gap": "r²SCAN+rVV10+SOC", "formation energy": "r²SCAN+rVV10+SOC"}, "in_general": "The crystal is relaxed with density functional theory in a plane-wave PAW code, using r²SCAN+rVV10, with spin. That is r²SCAN, a meta-GGA functional, with the nonlocal rVV10 term for dispersion forces. DFT starts from a learned potential's guess (PET-MAD or PET-OMat) where that lies near the starting structure, and from the starting structure too where the guess goes far. A few collinear magnetic orders are tried wherever a moment survives, and the relaxation keeps the starting symmetry unless such an order lowers it. All this is at 0 K, for perfectly ordered crystals, without zero-point energy, spin–orbit coupling or a Hubbard U."}, "values": {"volume_Å3_per_atom": 13.5, "density_g_per_cm3": 4.39, "formation_energy_eV_per_atom": -0.746, "cohesive_energy_eV_per_atom": 3.08, "band_gap_eV": 2.58, "least_direct_gap_eV": 2.62, "formation_energy_with_spin_orbit_eV_per_atom": -0.733, "band_gap_with_spin_orbit_eV": 2.59, "magnetic_order": "none"}, "structure": {"origin_choice": 2, "cell": {"a": 5.265, "c": 11.686}, "sites": [["Na", "4a", 0, 0.25, 0.125], ["I", "4b", 0, 0.25, 0.625], ["O", "16f", 0.1548, 0.0117, 0.7074]], "relaxed_in": "r²SCAN+rVV10", "starting_structure": "a measured one from the Crystallography Open Database", "before_relaxation": {"space_group": "I4_1/a", "origin_choice": 2, "cell": {"a": 5.337, "c": 11.947}, "sites": [["Na", "4a", 0, 0.25, 0.125], ["I", "4b", 0, 0.25, 0.625], ["O", "16f", 0.1501, 0.0159, 0.7056]]}}, "measured": ["Measured at an unlisted temperature: a = 5.337 Å and c = 11.947 Å (Kálmán and Cruickshank, Acta Crystallographica B 26, 1782, 1970; COD 2106357). The relaxed volume is 4.8% smaller. In the measured cell, the relaxed fractional coordinates put every atom within 0.04 Å of its measured place."], "notes_on_the_results": {"notes": ["Relaxed NaIO₄: space group I4_1/a, 12 atoms in the primitive cell, 13.50 Å³ per atom, 4.39 g/cm³", "Neighbours: Na has 8 O (4 at 2.48 and 4 at 2.53 Å) [NaO₈ triangular dodecahedron]. I has 4 O at 1.78 Å [IO₄ tetrahedron, angles 107 to 114°]. O has 1 I at 1.78 Å and 2 Na at 2.48 and 2.53 Å. The shortest Na–Na distance is 3.93 Å.", "Formation energy: −0.746 eV per atom, from bcc Na (space group Im-3m), solid I₂ (space group Cmce) and O₂ molecules.", "Magnetism: no moments survive from a start with parallel spins.", "Band gap (r²SCAN+rVV10): 2.58 eV, indirect, from the zone-boundary point k = (0, 0, 1) to Γ. The least direct gap is 2.62 eV, at Γ. Here k is in the reciprocal axes of the conventional cell.", "Band gap in r²SCAN+rVV10, with spin–orbit coupling: 2.59 eV, against 2.58 eV without it. With it the least direct gap is 2.63 eV.", "In r²SCAN+rVV10 the coupling raises the formation energy by 0.013 eV per atom, to −0.733."]}, "run_times": {"this_calculation": ["r²SCAN+rVV10 single point, 3 runs (12 atoms): from 7 s (36 k-points) to 28 s (75 k-points, spin-polarised) on 4 vCPUs, summing to 44 s.", "r²SCAN+rVV10 relaxation (12 atoms, 75 k-points, 6 steps): 23 s on 16 vCPUs (Intel Xeon).", "r²SCAN+rVV10 single point with band energies (12 atoms, 75 k-points, bands at 81 k-points): 6 s on 16 vCPUs (Intel Xeon).", "r²SCAN+rVV10 single point with band energies (12 atoms, 75 k-points, bands at 36 k-points): 13 s on 4 vCPUs (Intel Xeon).", "r²SCAN+rVV10+SOC single point with band energies (12 atoms, 36 k-points, bands at 10 k-points): 13 s on 16 vCPUs (AMD EPYC).", "Together these used 15 vCPU-minutes."]}}